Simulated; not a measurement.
{"property": "XPS core-level shifts at a defect", "host": "monoclinic ZrO₂", "formula": "ZrO2", "space_group": "P2_1/c", "defect": "Hf on a site of Zr next to Hf on a site of Zr", "symbol": "Hf_Zr–Hf_Zr(0)", "charge": 0, "series": ["Core-level shifts of Hf in monoclinic ZrO₂", "Core-level shifts of the host's atoms around a guest on a site of Zr next to Hf on a site of Zr in monoclinic ZrO₂"], "method": "Every value is calculated by DFT, and not measured, in the plane-wave PAW program VASP 6.6.1. The cell has 144 sites, on a lattice from r²SCAN in our DFT code, with one mean-value k-point, a cutoff of 410 eV and the PAW files Hf_sv_GW, O and Zr_sv. The start is the lowest state of this charge in an earlier search of many sites, shapes and spins, in r²SCAN and HSE06. Its relaxation is in the meta-GGA r²SCAN, as a closed shell. That state's bonds, charges and core levels are used to choose at most three atoms, within 5.5 Å of the defect. On that structure, r²SCAN, the screened hybrid HSE06 and the GGA PBEsol give each one's binding energy as the difference of two total energies (ΔSCF), without and with a whole core hole. Its electron leaves the cell, the valence electrons relax, and the atoms and the other core electrons are held. The hole has no spin, and there is no spin–orbit coupling. Such an energy holds a constant of the PAW file, so only its shift is given, from a reference in the same supercell. Our own code aligns each cell with the perfect one by its far atoms' core levels, and takes out the potential of a charged defect's images, as Kumagai and Oba's point charges (Phys. Rev. B 89, 195205) in the crystal's calculated static permittivity. Bader charges are from critic2, with the smooth valence density summed in the whole density's basins, so they can differ from all-electron ones. The warm-ups start from neutral atoms' density, which in a charged cell draws a harmless warning from VASP's mixer (BRMIX).", "definitions": "A positive shift is to a higher binding energy. It's that between two peaks of one sample, with one Fermi level, in the limit of few defects. A defect that moves the Fermi level also moves all the peaks together, which isn't counted. A charged defect's own potential is counted, with no screening by free carriers or by a nearby defect of the other sign. The initial-state part is from the Kohn–Sham core level in the ground state, and the screening part is the rest, which is negative where the electrons screen the hole better than at the reference. The final state is the one that an SCF with a closed shell reached, and there are no satellites, widths or intensities. Few atoms lie beside a dilute defect, so a shift doesn't show that its peak could be seen. A small v is a vacancy.", "lab_check": "This method missed its lab check, whose mark was a mean miss of 25%. On 36 shifts of a host's atom with one or two known bonds changed, r²SCAN's mean miss was 0.63 eV, or 56% of the measured shifts' mean size (59% in HSE06 and 52% in PBEsol). Of the 34 that were measured at 0.3 eV or more, it gave 33 the right sign and 1 almost no shift, but it gave the smaller shift of Si–H in silicon the wrong sign. All are lines of O, C, Si, Ge or As, so no metal's line was checked, and none was measured at a lone defect in a bulk crystal. They are of the same bond at a surface, at an interface or in a film, where its strain, screening and charge differ. Our shift was too large in 13 of the 14 where our defect was charged (mostly O–H), and too small in 15 of the 22 where it was neutral. On 6 shifts between two forms of a guest, mostly in heavily doped or implanted samples, r²SCAN's mean miss was 2.55 eV (89%), with every sign right. Most of that miss is from two shifts in SiO₂ between forms of opposite charge, which it made about 2.5 times too large.", "known_error": "In our tests in r²SCAN, a cell about twice as large moved 35 shifts at 16 charged defects by a mean 0.02 eV (1.5% of their mean size) and at most 0.08, and 12 shifts at 6 neutral ones by a mean 0.04 eV (6%) and at most 0.15, at a deep defect in silicon. A cutoff of 600 eV with harder PAW files for the light elements moved 20 shifts by a mean 0.01 eV (0.7%). Like atoms' core levels in the perfect cells differ by up to 0.04 eV, and mostly by under 0.01, so a shift of under 0.1 eV means little. Searching 61 defects again, with three times the random moves, found a lower state at 7 of their 183 stable charges (4%).", "notes": ["In our tests on a few gas molecules, this PAW file for Hf, with its frozen core, made Hf 4f shifts from the HfO₂ molecule's line about 0.3 eV (19%) larger than all-electron ΔSCF's in PySCF."], "lines": [{"line": "Hf 4f", "atom": "Hf1", "which": "the defect's own Hf", "neighbours_in_r²SCAN": "7 O at 2.04 to 2.25 Å", "Bader_charge_in_r²SCAN_e": 2.65, "against": "the line of Hf_Zr(0) in the same crystal", "shift_eV": {"r²SCAN": 0.0, "HSE06": 0.0, "PBEsol": 0.0}, "agreement_between_methods": "The three methods agree that it's within 0.1 eV of zero. They span 0.00 eV.", "parts_in_r²SCAN_eV": {"initial_state": 0.0, "screening": 0.0}, "alignment_and_images_included_in_r²SCAN_eV": -0.01, "reference_sites_in_r²SCAN": [{"neighbours": "7 O at 2.04 to 2.25 Å", "Bader_charge_e": 2.65}]}, {"line": "O 1s", "atom": "O8", "which": "the O whose bonds the defect changes most, or one of several such, which is on or near a site of its own, 2.1 Å from the nearest part of the defect", "neighbours_in_r²SCAN": "2 Hf at 2.14 to 2.25 Å and 2 Zr at 2.17 to 2.28 Å", "Bader_charge_in_r²SCAN_e": -1.36, "against": "the line of O on the same kind of site in the perfect crystal", "shift_eV": {"r²SCAN": 0.04, "HSE06": 0.02, "PBEsol": 0.03}, "shift_from_the_mean_line_of_all_its_sites_eV": {"r²SCAN": 0.26, "HSE06": 0.27, "PBEsol": 0.25}, "agreement_between_methods": "The three methods agree that it's within 0.1 eV of zero. They span 0.02 eV.", "parts_in_r²SCAN_eV": {"initial_state": -0.03, "screening": 0.07}, "alignment_and_images_included_in_r²SCAN_eV": -0.02, "reference_sites_in_r²SCAN": [{"is_this_atom's": true, "share": 0.5, "neighbours": "4 Zr at 2.15 to 2.27 Å", "Bader_charge_e": -1.36, "shift_from_the_mean_eV": 0.22}, {"share": 0.5, "neighbours": "3 Zr at 2.05 to 2.16 Å", "Bader_charge_e": -1.3, "shift_from_the_mean_eV": -0.22}]}], "structure_in_r²SCAN": {"shape": "One Hf lies on a 7-fold site of Zr, with 7 O at 2.04 to 2.25 Å. One Hf lies on a 7-fold site of Zr, with 7 O at 2.04 to 2.25 Å. Those two atoms are 3.57 Å apart.", "largest_force_eV_per_Å": 0.03, "triplet_above_the_closed_shell_at_this_structure_and_k_point_eV": 4.27, "nearest_and_most_shifted_atoms": {"columns": "atom, x, y and z (Å from the defect's middle), Bader charge (e), and initial-state shift (eV; Hf 4f, O 1s and Zr 3d) from its own site in the perfect crystal, or for one of the defect's own atoms from its reference", "rows": ["Hf1 0.897 0.217 1.526 +2.65 +0.00", "Hf2 -0.897 -0.217 -1.526 +2.65 +0.00", "O3 2.095 1.704 0.796 -1.30 -0.02", "O4 -2.095 -1.704 -0.796 -1.30 -0.02", "O5 2.607 -0.894 1.821 -1.30 -0.03", "O6 -2.607 0.894 -1.821 -1.30 -0.04", "O7 0.239 -1.253 0.120 -1.36 -0.03", "O8 -0.239 1.253 -0.120 -1.36 -0.03", "O9 -1.668 -0.893 -3.412 -1.30 -0.02", "O10 1.668 0.893 3.412 -1.30 -0.02", "O11 -0.658 1.336 2.500 -1.36 -0.01", "O12 0.658 -1.336 -2.500 -1.36 -0.01", "O13 0.182 1.328 -2.743 -1.36 +0.02", "O14 -0.182 -1.328 2.743 -1.36 +0.02", "Zr15 3.383 -0.218 3.726 +2.66 +0.00", "Zr16 -3.383 0.218 -3.726 +2.66 +0.00"]}, "references": {"Hf_Zr(0)": "One Hf lies on a 7-fold site of Zr, with 7 O at 2.04 to 2.25 Å."}, "primitive_cell_Å": ["5.1534 0.0000 -0.0098", "0.0000 5.2249 0.0000", "-0.8617 0.0000 5.2606"], "supercell_matrix": [[-1, -2, -1], [1, -2, 1], [-2, 1, 1]], "nearest_image_Å": 12.5}, "run_times": ["r²SCAN relaxation in VASP, with core levels and a triplet's single point, 2 runs (144 atoms): 506 to 529 s each on 16 vCPUs (AMD EPYC, Intel Xeon).", "r²SCAN relaxation of the perfect cell in VASP, with core levels and Bader charges (144 atoms): 405 s on 16 vCPUs (AMD EPYC).", "r²SCAN single point in VASP, and its Bader charges in critic2, 3 runs (144 atoms): 200 to 312 s each on 16 vCPUs (AMD EPYC, Intel Xeon).", "r²SCAN single points without a core hole and with each, in VASP, from a semilocal warm-up, 3 runs (144 atoms): 525 to 623 s each on 16 vCPUs (AMD EPYC, Intel Xeon).", "HSE06 single point without a core hole, in VASP, from a semilocal warm-up, 3 runs (144 atoms): 1,351 to 1,439 s each on 16 vCPUs (AMD EPYC, Intel Xeon).", "HSE06 single point with a core hole, in VASP, from a semilocal warm-up, 5 runs (144 atoms): 1,145 to 1,556 s each on 16 vCPUs (AMD EPYC, Intel Xeon).", "PBEsol single points without a core hole and with each, in VASP, from a semilocal warm-up, 3 runs (144 atoms): 236 to 523 s each on 16 vCPUs (AMD EPYC, Intel Xeon).", "PBEsol single point without a core hole, in VASP, from a semilocal warm-up (144 atoms): 140 s on 16 vCPUs (AMD EPYC)."]}